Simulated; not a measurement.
{"formula": "V4OF11", "space_group": "P1", "property": "magnetic ground state among collinear orders", "method": {"name": "r²SCAN+U (U = 1 eV on V)", "program": "dft", "known_error": "On oxides and halides with a U in our tests, it told rightly whether a magnet has a net moment or is an antiferromagnet in 158 of 184, missed measured ordered moments by 0.3 μB on average, and gave an order to 10 of 11 that really have none. Its competing phases and elements may have used one too. Put on one zero, their energies agreed within 0.13 meV per atom in nine of ten, but about one magnetic run in fifty ended in another state."}, "notes": ["The moments are spins alone, and a site's is that within a sphere whose radius is about 0.4 of its atom's shortest bond.", "A label such as V1 counts that element's sites, in the structure's order.", "In our tests on five chlorides and bromides, the gap in r²SCAN with a U was up to 1.5 eV too narrow. We have tested no fluoride, whose gap may be several eV too narrow."], "caution": "Some of these results are doubtful; see the notes after them.", "structure": {"cell": {"a": 5.091, "b": 5.315, "c": 8.866, "alpha": 73.92, "beta": 90.13, "gamma": 61.97}, "sites": [["V", "1a", 0, 0, 0], ["V", "1a", 0.2309, 0.4731, 0.7569], ["V", "1a", 0.4855, 0.9817, 0.499], ["V", "1a", 0.739, 0.4852, 0.2492], ["O", "1a", 0.1377, 0.2233, 0.9256], ["F", "1a", 0.1796, 0.2208, 0.3182], ["F", "1a", 0.2154, 0.7208, 0.8818], ["F", "1a", 0.2434, 0.2377, 0.6271], ["F", "1a", 0.2955, 0.7344, 0.1842], ["F", "1a", 0.3201, 0.724, 0.5735], ["F", "1a", 0.6537, 0.2205, 0.8275], ["F", "1a", 0.6703, 0.2296, 0.4288], ["F", "1a", 0.7368, 0.7207, 0.376], ["F", "1a", 0.7437, 0.2311, 0.128], ["F", "1a", 0.8066, 0.7365, 0.0716], ["F", "1a", 0.8075, 0.7402, 0.6792]], "relaxed_in": "r²SCAN+U (U = 1 eV on V)", "starting_structure": "a calculated one from the Materials Project"}, "values": {"magnetic_order": "ferromagnetic", "kind_of_order_is_decided_in_this_method": true, "net_moment_μB_per_formula_unit": 7.0, "magnetisation_T": 0.41, "site_moments_μB": {"V1": 0.9, "V2": 1.44, "V3": 1.53, "V4": 1.53, "O": -0.19}, "list_of_orders": [{"order": "parallel spins", "energy_meV_per_magnetic_atom": 0}, {"order": "spins opposed in none of the V1–V2 pairs at 3.48 Å, all of the V1–V4 pairs at 3.64 Å, all at 3.67 Å, none of the V2–V3 pairs at 3.72 Å and none of the V1–V2 pairs at 3.74 Å", "energy_meV_per_magnetic_atom": 1.1}, {"order": "spins opposed in none of the V1–V2 pairs at 3.48 Å, none of the V1–V4 pairs at 3.64 Å, all at 3.67 Å, half of the V2–V3 pairs at 3.72 Å and all of the V1–V2 pairs at 3.74 Å", "energy_meV_per_magnetic_atom": 1.4}, {"order": "spins opposed in all of the V1–V2 pairs at 3.48 Å, all of the V1–V4 pairs at 3.64 Å, all at 3.67 Å, all of the V2–V3 pairs at 3.72 Å and all of the V1–V2 pairs at 3.74 Å", "energy_meV_per_magnetic_atom": 39}]}, "ground_state": {"method": "r²SCAN+U", "program": "dft", "energy_above_hull_meV_per_atom": 0}, "notes_on_the_results": {"notes": ["By their coarse meshes of k-points, the list's energies can be several meV off.", "The pairs that O or F bridges at over 140° are V–O–V at 3.48 Å (155°); and V–F–V at 3.67 to 3.77 Å (141 to 152°).", "This is the lowest state found from 36 collinear starts. The list's distances and energies, per V, are from rougher runs with fewer k-points, on the structure relaxed from parallel spins. With the full k-points, and relaxed only where that promised a gain, the best other state lies 1.1 meV per V higher. The best other state turns over less often than the simplest orders do, as with two layers up and two down. Against parallel spins, one of the simplest lies at +25 meV per V with the full k-points, and any that had only a rougher run may lie lower. The list leaves out further states, from +1.6 up.", "The electrons with a U may settle in several states, and this is the lowest that a search found in this cell."]}}